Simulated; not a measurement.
{"property": "binding of a point defect to a dislocation", "host": "Ge", "host_structure": "diamond-cubic", "dislocation": "90° Shockley partial", "burgers_vector": "1/6⟨112⟩, 2.32 Å long", "line": "⟨110⟩", "glide_plane": "{111}", "form": "glide set, with the double-period reconstruction", "defect": "Sb in place of Ge", "series": ["Substitutes for Ge, and its vacancy, at the 90° Shockley partial (double period) in Ge, by defect", "Sb in place of Ge at the dislocations of Ge, by dislocation", "Substitutional Sb at the 90° Shockley partial (double period) in diamond-cubic elements, by host"], "definition": "The defect's energy in the perfect crystal less that at its best place found at the core, each over the same cell without it, so that a positive value means attraction. The defect is defined by the atoms added and removed, and may take any shape. The main value has the Fermi level at the middle of each method's own gap, and on each side the charge that HSE06 makes stable there, among those found. The cores' own bands keep their filling.", "cell": "A periodic cell of 576 atoms, 16.1 Å long along the line, has two straight dislocations of opposite sign, joined by a ribbon of intrinsic stacking fault. Each lies 20 Å from the nearest other, and the cell was strained to cancel its mean stress, except along the line. One dislocation takes the defect.", "method": "Plane-wave PAW DFT in our DFT code, at 0 K, with no vibrations or spin–orbit coupling. Every run has a cutoff of 330 eV (the middle of its fade, and below the program's default for many elements), with our DFT code's larger frozen core for Ge, and Gaussian smearing of 0.01 eV. r²SCAN relaxed the structures, at its own lattice. The values in HSE06 and a dielectric-dependent r²SCAN hybrid (5.6% exact exchange, which is 1/ε∞ in r²SCAN) are single points on those. Each supercell's energy follows our DFT code's search for lower electronic states, magnetic ones included. The reference is a perfect supercell of 576 atoms with the same length along the line. Forces are under 0.02 eV/Å, at the k-point (¼, ¼, ¼). Charged cells have Kumagai and Oba's correction, with r²SCAN's static permittivity (a mean of 17.7), and the two cells are aligned by the potential at the atoms farthest from the cores. A charge counts only where our own test finds its carriers bound to the defect, and not spread through the cell or along a core. A carrier that only a hybrid's own relaxation would trap is missed.", "search": "At the core the learned potential PET-MAD made 79 relaxations, from unlike sites and from random leaps. At each charge of the main search another learned potential relaxed 59 starts. DFT relaxed 16 structures: the lowest of those and some sites picked for their strain or bonding, and at other charges its own lowest and some with a bond opened. The perfect crystal was searched likewise, with 3 in DFT.", "known_errors": "This kind of calculation missed its small check against measurements. In Si, r²SCAN binds neutral O 44% and neutral B 90% more strongly than measured, and neutral Au 53% more weakly, though measurements average over sites. A weaker check of sites, mostly against images of nitride alloys, passed with 9 of 10: in eight cases in GaN, AlN and diamond (four from one experiment) r²SCAN puts the solute on the observed side of the core, as its size alone would, and in GaN it picks the dislocation that gathers more Al, but not the one that gathers more Mg. Binding energies in other hosts, and the charge levels, are unchecked. In 15 repeats, a cell with 1.8 times the atoms changed r²SCAN's binding by 0.025 eV (3%) on average, and by up to 0.08 eV (20%) for a charged dopant in GaAs. In 5, a longer line changed it by 0.016 eV (1%) on average. In 29 random cases, two searches from different seeds, one twice as wide and neither with exchanges of atoms, gave main values within 0.05 eV in 25. For a vacancy and an interstitial in SiC they differed by 0.6 and 0.7 eV (19 and 66%). In 6 cases the energy at some charge differed by over 0.1 eV, so the other charges and the levels are less sure. On 67 bindings in 14 semiconductors, r²SCAN in VASP differed by 0.024 eV (2%) on average, and at most by 0.18 eV (43%), for Cu in InP. That leaves out five in which VASP ended in another spin state, and those in which it gave no value. In 58 tests of r²SCAN, PBEsol and RPBE on small cells, these settings gave forces within 0.5% of those at 600 eV with the default cores.", "doubts": ["Some of these results are doubtful; see the notes after them."], "charge": {"at_the_core": 1, "in_the_perfect_crystal": 1}, "binding_energy_eV": {"r²SCAN": 0.23, "HSE06": 0.21, "dielectric-dependent r²SCAN hybrid": 0.23}, "agreement": "All find attraction. They span 0.02 eV, or 9% of their mean size.", "by_charge": {"+1": {"r²SCAN at the core": "4 Ge at 2.61–2.74 Å, 0.0 μB", "r²SCAN in the perfect crystal": "4 Ge at 2.63–2.64 Å, 0.0 μB", "binding_eV": {"r²SCAN": 0.23, "HSE06": 0.21}}, "0": {"r²SCAN at the core": "4 Ge at 2.62–2.76 Å, 1.0 μB, but not stable while the clean core is neutral, so the core itself may hold these carriers", "r²SCAN in the perfect crystal": "leaves electrons in a band"}, "−1": {"r²SCAN at the core": "5 Ge at 2.60–3.24 Å, 0.0 μB, but not stable while the clean core is neutral, so the core itself may hold these carriers", "r²SCAN in the perfect crystal": "leaves electrons in a band"}}, "charge_levels": {"about": "Transitions between the charges that count, in eV above the perfect crystal's valence edge, so with no shallow, hydrogen-like ones. HSE06 has only the charges that r²SCAN makes stable in or near its gap, at the core or in the crystal. The core's are given only within the window in which the clean core stays neutral, as judged by the clean array's bands and by opening a bond to trap two carriers.", "r²SCAN": {"crystal's_gap": 0.34, "in_the_perfect_crystal": "none found", "window": [0.02, 0.24], "at_the_core": "none found", "binding_eV_with_the_Fermi_level_at_the_window's_ends": [0.23, 0.23]}, "HSE06": {"crystal's_gap": 0.77, "in_the_perfect_crystal": "none found", "window": [0.04, 0.61], "at_the_core": "none found", "binding_eV_with_the_Fermi_level_at_the_window's_ends": [0.21, 0.21]}}, "by_place": {"about": "r²SCAN's binding at each unlike place that it relaxed, with the charge +1 there and in the perfect crystal.", "columns": ["x from the core's middle (Å)", "y", "the clean site's volume (% over the crystal's)", "nearest atoms", "binding (eV)"], "rows": [[3.0, -0.6, 3.1, "4 Ge at 2.61–2.74 Å", 0.23], [2.4, 3.5, 7.2, "4 Ge at 2.66–2.77 Å", 0.21], [-2.8, -0.6, 4.0, "4 Ge at 2.61–2.75 Å", 0.2], [-1.1, 3.6, 5.2, "4 Ge at 2.63–2.74 Å", 0.18], [0.2, 2.8, 7.2, "4 Ge at 2.66–2.72 Å", 0.17], [0.7, -0.6, 0.6, "4 Ge at 2.61–2.71 Å", 0.15], [-9.2, 9.4, 0.2, "4 Ge at 2.63–2.64 Å", 0.0, "between the dislocations"], [-2.2, -3.9, -5.8, "4 Ge at 2.58–2.62 Å", -0.06]]}, "structures_in_r²SCAN": {"about": "Of the main states. Atoms are given in Å from the guest, with z along the line, and at the core y normal to {111}. The crystal's nearest neighbours are 2.46 Å apart. A Löwdin charge depends on its basis, and suits only a comparison of the two places.", "clean_core": {"period_ang": 8.03, "in_8.03_ang_of_line": {"rings_of_3_4_5_or_7_atoms": {"5": 4, "7": 8}, "atoms_without_their_four_usual_neighbours": {}}, "shortest_and_longest_bonds_ang": {"Ge–Ge": [2.4, 2.58]}, "least_and_greatest_bond_angle_deg": [94, 134]}, "at_the_core": {"ang_from_the_core's_middle": 3.1, "side": "the extra half-plane's (compressed)", "clean_site's_Voronoi_volume_percent_over_the_crystal's": 3.1, "clean_site's_neighbours": {"Ge": 4}, "electron's_potential_energy_at_the_clean_site_over_the_far_atoms'_eV": 0.1, "nearest_atoms": "4 Ge at 2.61–2.74 Å", "ang_off_its_site": 0.09, "host_atoms_that_moved_over_0.3_bonds": 0, "Lowdin_charge_e": 0.31, "moment_added_to_the_cell_muB": 0.0, "charge_correction_eV": 0.04, "atoms": ["Sb 0.00 0.00 0.00", "Ge 1.36 1.03 -1.98", "Ge 0.49 -2.56 0.25", "Ge 1.15 1.01 2.23", "Ge -2.46 -0.07 -1.19", "Ge -1.81 -3.29 0.39", "Ge -3.68 0.95 0.65", "Ge 0.14 0.12 -3.87", "Ge 0.80 3.45 -1.78", "Ge 1.60 -3.23 -1.81", "Ge 3.63 0.14 -1.81", "Ge -2.84 -2.45 -1.64", "Ge 3.51 0.14 2.19", "Ge -2.14 0.99 -3.42", "Ge -0.56 4.11 0.23", "Ge 0.77 3.46 2.23", "Ge 0.15 0.12 4.23", "Ge 1.62 -3.20 2.31"]}, "in_the_perfect_crystal": {"nearest_atoms": "4 Ge at 2.63–2.64 Å", "ang_off_its_site": 0.0, "host_atoms_that_moved_over_0.3_bonds": 0, "Lowdin_charge_e": 0.37, "moment_added_to_the_cell_muB": 0.0, "charge_correction_eV": 0.04, "atoms": ["Sb 0.00 0.00 0.00", "Ge 1.25 -0.88 -2.15", "Ge 1.25 -0.88 2.15", "Ge 0.00 2.64 0.00", "Ge -2.49 -0.88 0.00", "Ge -0.01 0.01 4.06", "Ge -0.01 0.01 -4.06", "Ge -2.33 -3.33 0.00", "Ge -3.51 0.01 2.04", "Ge -3.51 0.01 -2.04", "Ge -1.18 3.31 2.04", "Ge 1.17 -3.33 2.02", "Ge 1.17 -3.33 -2.02", "Ge 2.36 3.31 0.00", "Ge 3.53 0.01 2.02", "Ge 3.53 0.01 -2.02", "Ge -1.18 3.31 -2.04"]}}, "notes_on_the_results": {"doubts": ["Our DFT code warned of gap_may_close in HSE06 and the dielectric-dependent r²SCAN hybrid."]}, "run_times": ["r²SCAN relaxation of the host alone in the dipole's cell, with a search for lower electronic states, in our DFT code (576 atoms): 376 s on 32 vCPUs (AMD EPYC).", "a search of a defect's sites and shapes, with the learned potential PET-MAD, 2 runs (576 atoms): 137 to 185 s each on 16 vCPUs (Intel Xeon).", "r²SCAN relaxation of the defect in the dipole's cell, with a search for lower electronic states, in our DFT code, 16 runs (576 atoms): 391 to 2,963 s each on 32 vCPUs (AMD EPYC, Intel Xeon).", "relaxations with a learned potential, and not DFT, 6 runs (576 atoms): 4 to 11 s each on one shared H100.", "HSE06 single point of the defect in the dipole's cell, with a search for lower electronic states, in our DFT code, 3 runs (576 atoms): 52 to 59 s each on one H100.", "HSE06 single point of the host alone in the dipole's cell, with a search for lower electronic states, in our DFT code (576 atoms): 48 s on one H200.", "r²SCAN relaxation of carriers that the clean core traps, in the dipole's cell, with a search for lower electronic states, in our DFT code, 2 runs (576 atoms): 417 to 443 s each on 32 vCPUs (AMD EPYC).", "dielectric-dependent r²SCAN hybrid single point of the defect in the dipole's cell, with a search for lower electronic states, in our DFT code (576 atoms): 67 s on one H100.", "dielectric-dependent r²SCAN hybrid single point of the host alone in the dipole's cell, with a search for lower electronic states, in our DFT code (576 atoms): 61 s on one H200.", "r²SCAN relaxation of the host alone in the perfect supercell, with a search for lower electronic states, in our DFT code (576 atoms): 359 s on 32 vCPUs (AMD EPYC).", "r²SCAN relaxation of the defect in the perfect supercell, with a search for lower electronic states, in our DFT code, 3 runs (576 atoms): 358 to 861 s each on 32 vCPUs (AMD EPYC).", "HSE06 single point of the defect in the perfect supercell, with a search for lower electronic states, in our DFT code (576 atoms): 46 s on one H200.", "HSE06 single point of the host alone in the perfect supercell, with a search for lower electronic states, in our DFT code (576 atoms): 46 s on one H200.", "dielectric-dependent r²SCAN hybrid single point of the defect in the perfect supercell, with a search for lower electronic states, in our DFT code (576 atoms): 62 s on one H200.", "dielectric-dependent r²SCAN hybrid single point of the host alone in the perfect supercell, with a search for lower electronic states, in our DFT code (576 atoms): 62 s on one H200."]}